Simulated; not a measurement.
{"material": "amorphous Dy₀.₆Zr₀.₄O₁.₇ on GaN", "family": "amorphous insulators on GaN and silicon carbide", "design": {"channel": "GaN", "host": "Dy", "guest": "Zr", "share": 0.4, "nitrogen": 0}, "what": "one periodic stack of amorphous Dy₀.₆Zr₀.₄O₁.₇ and GaN(0001), with two interfaces", "formula": "Dy24Ga120Zr16H18N120O77", "method": "Quenched from the melt with the learned potential PET-MAD, and partly relaxed in r²SCAN (our DFT code) with the channel's inner planes held. The barriers use this stack's line-up, HSE06 edges for the channel, and dielectric-dependent PBE0 edges for the vibrating glass. The channel is two mirrored halves, whose backs are capped with hydrogen and face each other across a gap.", "check_against_measurements": {"summary": "Barriers for holes were compared with 18 photoemission values from three groups, mostly of simple oxides on GaN. A change of insulator within one group's values was 0.63 eV off, against 1.03 eV for predicting no change, but among the metal oxides alone it was hardly better than predicting no change. Barriers for electrons failed the same check (1.6 eV off, no better than no change), and oxynitrides, the interface's own dipole and the other properties are unchecked.", "properties": {"barrier for holes": {"bar": "missed, with an error in a change of 0.63 eV, where 0.5 was allowed and predicting no change gives 1.03", "least_change_taken_as_resolved": "0.65 eV"}}, "failed": {"barrier for electrons": "an error in a change of 1.63 eV, against a bar of 0.50 and 1.60 for predicting no change"}}, "known_limit": "Against 12 measured cases on GaN and SiC, ten of this method's conduction edges were within about 0.8 eV, as often high as low. MgO's was about 3 eV too low, and that of an oxide of Al and Ti 1.5 eV too high. So a change in the barrier for electrons between insulators was no better than predicting none. Where our DFT code holds a lanthanide's 4f shell in the core, it uses pslibrary's PAW files with an added f projector. That projector was set by agreement with VASP, so a repeat in VASP isn't wholly independent.", "caveats": ["The learned potential treated Dy as Y. DFT has Dy with its 4f shell in the core, so the edges leave out any 4f levels.", "By our own rule, a cell is partly crystallised if its cations' strongest Bragg peak is over half a perfect crystal's. Glassy ones have 0.15 to 0.4 of it, and some lie between.", "The hybrid's gaps of these glasses can miss those of real films by about 2 eV either way. Silica's is 9.9 eV against a measured 8.9 (Afanas'ev and Stesmans, 2000), and MgO's barriers on GaN are 2.3 eV for holes and 0.1 for electrons, against a measured 1.2 and 2.8 (Supardan and colleagues, 2019)."], "quench_ps": 13.8, "partly_crystallised": false, "strongest_bragg_peak_of_the_cations": 0.3, "barriers_ev": {"electrons": 1.403, "holes": 1.227}, "r2scan_gap_at_one_k_point_ev": 2.372, "largest_force_left_ev_angstrom": 0.053, "structure_from_learned_potential": {"lattice_angstrom": [[9.567, 5.524, 0.0], [-9.567, 5.524, 0.0], [0.0, 0.0, 46.774]], "sites_fractional": [["Ga", 0.0023, 0.5052, 0.5994], ["Ga", 0.1684, 0.834, 0.6029], ["Ga", 0.0125, 0.0235, 0.5983], ["Ga", 0.1511, 0.3192, 0.5967], ["Ga", 0.339, 0.6727, 0.5988], ["Ga", 0.3378, 0.1698, 0.5997], ["Ga", 0.4886, 0.495, 0.5998], ["Ga", 0.6701, 0.8381, 0.6002], ["Ga", 0.5019, 0.0026, 0.598], ["Ga", 0.6655, 0.3388, 0.6007], ["Ga", 0.8328, 0.6716, 0.603], ["Ga", 0.8298, 0.1725, 0.6031], ["N", 0.1706, 0.6734, 0.5861], ["N", 0.3317, 0.9989, 0.5868], ["N", 0.1782, 0.1716, 0.5825], ["N", 0.322, 0.4961, 0.5865], ["N", 0.5053, 0.8373, 0.585], ["N", 0.5003, 0.3358, 0.5855], ["N", 0.6629, 0.6656, 0.5879], ["N", 0.8372, 0.008, 0.587], ["N", 0.6673, 0.1724, 0.5864], ["N", 0.8348, 0.5073, 0.5871], ["N", 0.0023, 0.8428, 0.5899], ["N", 0.9929, 0.3337, 0.5859], ["Ga", 0.1674, 0.6682, 0.5446], ["Ga", 0.3325, 0.9995, 0.5448], ["Ga", 0.1685, 0.1669, 0.5423], ["Ga", 0.332, 0.4994, 0.5443], ["Ga", 0.5009, 0.8338, 0.5438], ["Ga", 0.5001, 0.3333, 0.5443], ["Ga", 0.6665, 0.6664, 0.5453], ["Ga", 0.8334, 0.0015, 0.5448], ["Ga", 0.6677, 0.168, 0.5447], ["Ga", 0.8331, 0.5009, 0.5451], ["Ga", 0.0006, 0.8341, 0.5457], ["Ga", 0.998, 0.333, 0.5443], ["N", 0.0, 0.5, 0.5306], ["N", 0.1667, 0.8333, 0.5306], ["N", 0.0, 0.0, 0.5306], ["N", 0.1667, 0.3333, 0.5306], ["N", 0.3333, 0.6667, 0.5306], ["N", 0.3333, 0.1667, 0.5306], ["N", 0.5, 0.5, 0.5306], ["N", 0.6667, 0.8333, 0.5306], ["N", 0.5, 0.0, 0.5306], ["N", 0.6667, 0.3333, 0.5306], ["N", 0.8333, 0.6667, 0.5306], ["N", 0.8333, 0.1667, 0.5306], ["Ga", 0.0, 0.5, 0.4888], ["Ga", 0.1667, 0.8333, 0.4888], ["Ga", 0.0, 0.0, 0.4888], ["Ga", 0.1667, 0.3333, 0.4888], ["Ga", 0.3333, 0.6667, 0.4888], ["Ga", 0.3333, 0.1667, 0.4888], ["Ga", 0.5, 0.5, 0.4888], ["Ga", 0.6667, 0.8333, 0.4888], ["Ga", 0.5, 0.0, 0.4888], ["Ga", 0.6667, 0.3333, 0.4888], ["Ga", 0.8333, 0.6667, 0.4888], ["Ga", 0.8333, 0.1667, 0.4888], ["N", 0.1667, 0.6667, 0.4751], ["N", 0.3333, 1.0, 0.4751], ["N", 0.1667, 0.1667, 0.4751], ["N", 0.3333, 0.5, 0.4751], ["N", 0.5, 0.8333, 0.4751], ["N", 0.5, 0.3333, 0.4751], ["N", 0.6667, 0.6667, 0.4751], ["N", 0.8333, 1.0, 0.4751], ["N", 0.6667, 0.1667, 0.4751], ["N", 0.8333, 0.5, 0.4751], ["N", 0.0, 0.8333, 0.4751], ["N", 1.0, 0.3333, 0.4751], ["Ga", 0.1667, 0.6667, 0.4333], ["Ga", 0.3333, 1.0, 0.4333], ["Ga", 0.1667, 0.1667, 0.4333], ["Ga", 0.3333, 0.5, 0.4333], ["Ga", 0.5, 0.8333, 0.4333], ["Ga", 0.5, 0.3333, 0.4333], ["Ga", 0.6667, 0.6667, 0.4333], ["Ga", 0.8333, 1.0, 0.4333], ["Ga", 0.6667, 0.1667, 0.4333], ["Ga", 0.8333, 0.5, 0.4333], ["Ga", 0.0, 0.8333, 0.4333], ["Ga", 1.0, 0.3333, 0.4333], ["N", 0.0, 0.5, 0.4196], ["N", 0.1667, 0.8333, 0.4196], ["N", 0.0, 0.0, 0.4196], ["N", 0.1667, 0.3333, 0.4196], ["N", 0.3333, 0.6667, 0.4196], ["N", 0.3333, 0.1667, 0.4196], ["N", 0.5, 0.5, 0.4196], ["N", 0.6667, 0.8333, 0.4196], ["N", 0.5, 0.0, 0.4196], ["N", 0.6667, 0.3333, 0.4196], ["N", 0.8333, 0.6667, 0.4196], ["N", 0.8333, 0.1667, 0.4196], ["Ga", 0.0, 0.5, 0.3777], ["Ga", 0.1667, 0.8333, 0.3777], ["Ga", 0.0, 0.0, 0.3777], ["Ga", 0.1667, 0.3333, 0.3777], ["Ga", 0.3333, 0.6667, 0.3777], ["Ga", 0.3333, 0.1667, 0.3777], ["Ga", 0.5, 0.5, 0.3777], ["Ga", 0.6667, 0.8333, 0.3777], ["Ga", 0.5, 0.0, 0.3777], ["Ga", 0.6667, 0.3333, 0.3777], ["Ga", 0.8333, 0.6667, 0.3777], ["Ga", 0.8333, 0.1667, 0.3777], ["N", 0.1667, 0.6667, 0.3641], ["N", 0.3333, 1.0, 0.3641], ["N", 0.1667, 0.1667, 0.3641], ["N", 0.3333, 0.5, 0.3641], ["N", 0.5, 0.8333, 0.3641], ["N", 0.5, 0.3333, 0.3641], ["N", 0.6667, 0.6667, 0.3641], ["N", 0.8333, 1.0, 0.3641], ["N", 0.6667, 0.1667, 0.3641], ["N", 0.8333, 0.5, 0.3641], ["N", 0.0, 0.8333, 0.3641], ["N", 1.0, 0.3333, 0.3641], ["H", 0.3333, 1.0, 0.3423], ["H", 0.1667, 0.1667, 0.3423], ["H", 0.3333, 0.5, 0.3423], ["H", 0.5, 0.8333, 0.3423], ["H", 0.6667, 0.6667, 0.3423], ["H", 0.6667, 0.1667, 0.3423], ["H", 0.8333, 0.5, 0.3423], ["H", 0.0, 0.8333, 0.3423], ["H", 1.0, 0.3333, 0.3423], ["Ga", 0.0027, 0.4967, 0.9974], ["Ga", 0.1631, 0.8313, 0.0006], ["Ga", 0.0026, 0.0007, 0.0095], ["Ga", 0.1715, 0.3345, 0.9987], ["Ga", 0.3373, 0.6681, 0.9978], ["Ga", 0.3356, 0.1668, 0.9989], ["Ga", 0.5019, 0.5031, 0.0007], ["Ga", 0.6699, 0.8336, 0.0016], ["Ga", 0.492, 0.9957, 0.9992], ["Ga", 0.667, 0.3341, 0.997], ["Ga", 0.83, 0.6609, 0.9997], ["Ga", 0.8399, 0.168, 0.0005], ["N", 0.1685, 0.6657, 0.012], ["N", 0.33, 0.9992, 0.0141], ["N", 0.1709, 0.1672, 0.0142], ["N", 0.3351, 0.5021, 0.0135], ["N", 0.5019, 0.8353, 0.0134], ["N", 0.5018, 0.3343, 0.0126], ["N", 0.6683, 0.6661, 0.0148], ["N", 0.8349, 0.0005, 0.0153], ["N", 0.6658, 0.1653, 0.0114], ["N", 0.8345, 0.4957, 0.0126], ["N", 0.996, 0.8292, 0.0149], ["N", 0.0045, 0.3341, 0.0138], ["Ga", 0.1669, 0.6656, 0.0545], ["Ga", 0.3333, 0.0002, 0.0555], ["Ga", 0.1701, 0.1697, 0.0564], ["Ga", 0.3337, 0.5009, 0.0551], ["Ga", 0.4993, 0.8334, 0.0552], ["Ga", 0.5011, 0.3338, 0.0548], ["Ga", 0.667, 0.6661, 0.0558], ["Ga", 0.8314, 0.0001, 0.0571], ["Ga", 0.6661, 0.1669, 0.0543], ["Ga", 0.8336, 0.4984, 0.0546], ["Ga", 0.9993, 0.8304, 0.0568], ["Ga", 0.0011, 0.3342, 0.0551], ["N", 0.0, 0.5, 0.0692], ["N", 0.1667, 0.8333, 0.0692], ["N", 0.0, 0.0, 0.0692], ["N", 0.1667, 0.3333, 0.0692], ["N", 0.3333, 0.6667, 0.0692], ["N", 0.3333, 0.1667, 0.0692], ["N", 0.5, 0.5, 0.0692], ["N", 0.6667, 0.8333, 0.0692], ["N", 0.5, 0.0, 0.0692], ["N", 0.6667, 0.3333, 0.0692], ["N", 0.8333, 0.6667, 0.0692], ["N", 0.8333, 0.1667, 0.0692], ["Ga", 0.0, 0.5, 0.1111], ["Ga", 0.1667, 0.8333, 0.1111], ["Ga", 0.0, 0.0, 0.1111], ["Ga", 0.1667, 0.3333, 0.1111], ["Ga", 0.3333, 0.6667, 0.1111], ["Ga", 0.3333, 0.1667, 0.1111], ["Ga", 0.5, 0.5, 0.1111], ["Ga", 0.6667, 0.8333, 0.1111], ["Ga", 0.5, 0.0, 0.1111], ["Ga", 0.6667, 0.3333, 0.1111], ["Ga", 0.8333, 0.6667, 0.1111], ["Ga", 0.8333, 0.1667, 0.1111], ["N", 0.1667, 0.6667, 0.1247], ["N", 0.3333, 1.0, 0.1247], ["N", 0.1667, 0.1667, 0.1247], ["N", 0.3333, 0.5, 0.1247], ["N", 0.5, 0.8333, 0.1247], ["N", 0.5, 0.3333, 0.1247], ["N", 0.6667, 0.6667, 0.1247], ["N", 0.8333, 1.0, 0.1247], ["N", 0.6667, 0.1667, 0.1247], ["N", 0.8333, 0.5, 0.1247], ["N", 0.0, 0.8333, 0.1247], ["N", 1.0, 0.3333, 0.1247], ["Ga", 0.1667, 0.6667, 0.1666], ["Ga", 0.3333, 1.0, 0.1666], ["Ga", 0.1667, 0.1667, 0.1666], ["Ga", 0.3333, 0.5, 0.1666], ["Ga", 0.5, 0.8333, 0.1666], ["Ga", 0.5, 0.3333, 0.1666], ["Ga", 0.6667, 0.6667, 0.1666], ["Ga", 0.8333, 1.0, 0.1666], ["Ga", 0.6667, 0.1667, 0.1666], ["Ga", 0.8333, 0.5, 0.1666], ["Ga", 0.0, 0.8333, 0.1666], ["Ga", 1.0, 0.3333, 0.1666], ["N", 0.0, 0.5, 0.1803], ["N", 0.1667, 0.8333, 0.1803], ["N", 0.0, 0.0, 0.1803], ["N", 0.1667, 0.3333, 0.1803], ["N", 0.3333, 0.6667, 0.1803], ["N", 0.3333, 0.1667, 0.1803], ["N", 0.5, 0.5, 0.1803], ["N", 0.6667, 0.8333, 0.1803], ["N", 0.5, 0.0, 0.1803], ["N", 0.6667, 0.3333, 0.1803], ["N", 0.8333, 0.6667, 0.1803], ["N", 0.8333, 0.1667, 0.1803], ["Ga", 0.0, 0.5, 0.2221], ["Ga", 0.1667, 0.8333, 0.2221], ["Ga", 0.0, 0.0, 0.2221], ["Ga", 0.1667, 0.3333, 0.2221], ["Ga", 0.3333, 0.6667, 0.2221], ["Ga", 0.3333, 0.1667, 0.2221], ["Ga", 0.5, 0.5, 0.2221], ["Ga", 0.6667, 0.8333, 0.2221], ["Ga", 0.5, 0.0, 0.2221], ["Ga", 0.6667, 0.3333, 0.2221], ["Ga", 0.8333, 0.6667, 0.2221], ["Ga", 0.8333, 0.1667, 0.2221], ["N", 0.1667, 0.6667, 0.2358], ["N", 0.3333, 1.0, 0.2358], ["N", 0.1667, 0.1667, 0.2358], ["N", 0.3333, 0.5, 0.2358], ["N", 0.5, 0.8333, 0.2358], ["N", 0.5, 0.3333, 0.2358], ["N", 0.6667, 0.6667, 0.2358], ["N", 0.8333, 1.0, 0.2358], ["N", 0.6667, 0.1667, 0.2358], ["N", 0.8333, 0.5, 0.2358], ["N", 0.0, 0.8333, 0.2358], ["N", 1.0, 0.3333, 0.2358], ["H", 0.3333, 1.0, 0.2576], ["H", 0.1667, 0.1667, 0.2576], ["H", 0.3333, 0.5, 0.2576], ["H", 0.5, 0.8333, 0.2576], ["H", 0.6667, 0.6667, 0.2576], ["H", 0.6667, 0.1667, 0.2576], ["H", 0.8333, 0.5, 0.2576], ["H", 0.0, 0.8333, 0.2576], ["H", 1.0, 0.3333, 0.2576], ["Zr", 0.9036, 0.8726, 0.8296], ["O", 0.0436, 0.2032, 0.6984], ["O", 0.2359, 0.8449, 0.8452], ["O", 0.4444, 0.4591, 0.638], ["Dy", 0.9048, 0.8215, 0.7622], ["Dy", 0.2113, 0.1841, 0.7942], ["O", 0.183, 0.3453, 0.8944], ["O", 0.4633, 0.9962, 0.9597], ["Zr", 0.2245, 0.8592, 0.8033], ["O", 0.2505, 0.9601, 0.7092], ["O", 0.9563, 0.0881, 0.9093], ["O", 0.4111, 0.689, 0.8591], ["O", 0.8052, 0.9254, 0.7433], ["O", 0.2565, 0.4615, 0.7355], ["Dy", 0.4891, 0.2918, 0.8555], ["O", 0.6117, 0.356, 0.8136], ["O", 0.1085, 0.6305, 0.806], ["O", 0.3383, 0.273, 0.7009], ["O", 0.3353, 0.0718, 0.8042], ["Dy", 0.077, 0.7663, 0.8802], ["O", 0.8573, 0.1563, 0.8552], ["O", 0.1168, 0.9803, 0.9166], ["O", 0.506, 0.9117, 0.8185], ["O", 0.7295, 0.8441, 0.8536], ["O", 0.105, 0.0341, 0.76], ["O", 0.1216, 0.3388, 0.7984], ["O", 0.9768, 0.059, 0.8106], ["Dy", 0.2543, 0.3052, 0.6597], ["O", 0.1742, 0.8195, 0.6442], ["Dy", 0.5704, 0.1412, 0.8011], ["Zr", 0.1541, 0.1401, 0.8875], ["O", 0.8684, 0.6661, 0.8448], ["O", 0.5432, 0.0578, 0.692], ["O", 0.3475, 0.1705, 0.9593], ["Zr", 0.5462, 0.7573, 0.8231], ["O", 0.882, 0.3788, 0.8245], ["O", 0.5306, 0.0786, 0.7535], ["Dy", 0.6702, 0.1328, 0.9404], ["O", 0.9057, 0.7311, 0.7205], ["O", 0.1405, 0.8505, 0.9625], ["O", 0.8122, 0.1749, 0.6427], ["O", 0.6606, 0.3309, 0.9558], ["O", 0.0427, 0.5763, 0.6957], ["Zr", 0.4197, 0.4376, 0.7289], ["Dy", 0.2125, 0.5499, 0.7764], ["Dy", 0.3404, 0.0164, 0.6657], ["O", 0.476, 0.5346, 0.9036], ["O", 0.0343, 0.5214, 0.6374], ["Dy", 0.6316, 0.5141, 0.6634], ["O", 0.6176, 0.9963, 0.9005], ["O", 0.8453, 0.2762, 0.7122], ["O", 0.98, 0.5386, 0.8865], ["O", 0.8884, 0.705, 0.9065], ["O", 0.0241, 0.8212, 0.8019], ["O", 0.2766, 0.2732, 0.8496], ["Dy", 0.7007, 0.6348, 0.8796], ["O", 0.567, 0.1477, 0.853], ["Zr", 0.196, 0.629, 0.6627], ["Zr", 0.9098, 0.5655, 0.8117], ["Dy", 0.1399, 0.0794, 0.7158], ["O", 0.3154, 0.1582, 0.6388], ["Zr", 0.347, 0.4833, 0.869], ["O", 0.5265, 0.5223, 0.8459], ["O", 0.3749, 0.7043, 0.638], ["O", 0.6508, 0.3487, 0.6395], ["O", 0.8208, 0.5716, 0.7749], ["O", 0.7746, 0.1504, 0.7844], ["O", 0.0029, 0.4787, 0.9583], ["O", 0.8401, 0.661, 0.961], ["O", 0.2756, 0.8002, 0.7648], ["Dy", 0.7231, 0.0789, 0.7385], ["Dy", 0.8657, 0.5142, 0.73], ["O", 0.4241, 0.607, 0.7975], ["Zr", 0.0658, 0.3947, 0.7119], ["Dy", 0.7136, 0.2554, 0.6733], ["Dy", 0.9902, 0.7569, 0.676], ["O", 0.7038, 0.9315, 0.6918], ["O", 0.0257, 0.4673, 0.7492], ["Dy", 0.8936, 0.049, 0.664], ["O", 0.0384, 0.9641, 0.8624], ["O", 0.6537, 0.4132, 0.8914], ["Dy", 0.4374, 0.923, 0.867], ["O", 0.686, 0.8663, 0.639], ["O", 0.29, 0.8722, 0.9027], ["Zr", 0.2845, 0.9819, 0.9368], ["O", 0.3946, 0.3442, 0.7678], ["O", 0.7105, 0.8019, 0.9092], ["O", 0.3809, 0.6858, 0.9592], ["O", 0.2024, 0.4628, 0.677], ["Zr", 0.9271, 0.219, 0.8129], ["O", 0.0673, 0.183, 0.6299], ["O", 0.0347, 0.9676, 0.6755], ["Zr", 0.6409, 0.7678, 0.7223], ["Dy", 0.4843, 0.3498, 0.9319], ["Zr", 0.387, 0.9149, 0.7302], ["Dy", 0.8641, 0.5115, 0.9302], ["Zr", 0.5355, 0.8795, 0.6635], ["O", 0.6011, 0.6013, 0.7487], ["Dy", 0.9025, 0.8547, 0.937], ["O", 0.7272, 0.7586, 0.8019], ["O", 0.7045, 0.4303, 0.6971], ["O", 0.5217, 0.5245, 0.9608], ["Zr", 0.7832, 0.996, 0.8854], ["O", 0.6953, 0.8323, 0.9628], ["O", 0.1834, 0.3219, 0.9609], ["Dy", 0.8072, 0.3324, 0.8701], ["O", 0.3536, 0.7954, 0.6886], ["O", 0.525, 0.8395, 0.7366], ["O", 0.8289, 0.2881, 0.9132], ["O", 0.8269, 0.6737, 0.6432], ["Dy", 0.5797, 0.5156, 0.7924], ["O", 0.3568, 0.1926, 0.8985], ["O", 0.4994, 0.0036, 0.6377], ["Dy", 0.0318, 0.3137, 0.9332], ["O", 0.5325, 0.594, 0.6959], ["O", 0.849, 0.1549, 0.9618], ["Zr", 0.5343, 0.688, 0.9393]]}, "structure_after_r2scan": {"lattice_angstrom": [[9.567, 5.524, 0.0], [-9.567, 5.524, 0.0], [0.0, 0.0, 46.774]], "sites_fractional": [["Ga", 0.0011, 0.5034, 0.5995], ["Ga", 0.1668, 0.8318, 0.603], ["Ga", 0.0112, 0.0208, 0.5986], ["Ga", 0.1502, 0.3174, 0.597], ["Ga", 0.3377, 0.6708, 0.599], ["Ga", 0.3361, 0.1673, 0.5998], ["Ga", 0.4869, 0.492, 0.5999], ["Ga", 0.6687, 0.836, 0.6003], ["Ga", 0.501, 0.0007, 0.5985], ["Ga", 0.6645, 0.3365, 0.6008], ["Ga", 0.8314, 0.6691, 0.6031], ["Ga", 0.8292, 0.1706, 0.6032], ["N", 0.1697, 0.6717, 0.5862], ["N", 0.3307, 0.9969, 0.5869], ["N", 0.1765, 0.1695, 0.5826], ["N", 0.3213, 0.4945, 0.5866], ["N", 0.504, 0.8358, 0.5851], ["N", 0.499, 0.3334, 0.5855], ["N", 0.6616, 0.6634, 0.588], ["N", 0.8363, 0.0062, 0.5871], ["N", 0.6662, 0.1703, 0.5866], ["N", 0.8338, 0.5054, 0.5872], ["N", 0.0009, 0.8405, 0.5899], ["N", 0.9924, 0.3321, 0.586], ["Ga", 0.1673, 0.6679, 0.5447], ["Ga", 0.3323, 0.9992, 0.5449], ["Ga", 0.1685, 0.1669, 0.5424], ["Ga", 0.3318, 0.4993, 0.5445], ["Ga", 0.5008, 0.8339, 0.544], ["Ga", 0.4999, 0.333, 0.5444], ["Ga", 0.6663, 0.6661, 0.5454], ["Ga", 0.8334, 0.0014, 0.5449], ["Ga", 0.6673, 0.1678, 0.5449], ["Ga", 0.8329, 0.5007, 0.5452], ["Ga", 0.0004, 0.8339, 0.5458], ["Ga", 0.9979, 0.3329, 0.5443], ["N", 0.0, 0.5, 0.5306], ["N", 0.1667, 0.8333, 0.5306], ["N", 0.0, 0.0, 0.5306], ["N", 0.1667, 0.3333, 0.5306], ["N", 0.3333, 0.6667, 0.5306], ["N", 0.3333, 0.1667, 0.5306], ["N", 0.5, 0.5, 0.5306], ["N", 0.6667, 0.8333, 0.5306], ["N", 0.5, 0.0, 0.5306], ["N", 0.6667, 0.3333, 0.5306], ["N", 0.8333, 0.6667, 0.5306], ["N", 0.8333, 0.1667, 0.5306], ["Ga", 0.0, 0.5, 0.4888], ["Ga", 0.1667, 0.8333, 0.4888], ["Ga", 0.0, 0.0, 0.4888], ["Ga", 0.1667, 0.3333, 0.4888], ["Ga", 0.3333, 0.6667, 0.4888], ["Ga", 0.3333, 0.1667, 0.4888], ["Ga", 0.5, 0.5, 0.4888], ["Ga", 0.6667, 0.8333, 0.4888], ["Ga", 0.5, 0.0, 0.4888], ["Ga", 0.6667, 0.3333, 0.4888], ["Ga", 0.8333, 0.6667, 0.4888], ["Ga", 0.8333, 0.1667, 0.4888], ["N", 0.1667, 0.6667, 0.4751], ["N", 0.3333, 1.0, 0.4751], ["N", 0.1667, 0.1667, 0.4751], ["N", 0.3333, 0.5, 0.4751], ["N", 0.5, 0.8333, 0.4751], ["N", 0.5, 0.3333, 0.4751], ["N", 0.6667, 0.6667, 0.4751], ["N", 0.8333, 1.0, 0.4751], ["N", 0.6667, 0.1667, 0.4751], ["N", 0.8333, 0.5, 0.4751], ["N", 0.0, 0.8333, 0.4751], ["N", 1.0, 0.3333, 0.4751], ["Ga", 0.1667, 0.6667, 0.4333], ["Ga", 0.3333, 1.0, 0.4333], ["Ga", 0.1667, 0.1667, 0.4333], ["Ga", 0.3333, 0.5, 0.4333], ["Ga", 0.5, 0.8333, 0.4333], ["Ga", 0.5, 0.3333, 0.4333], ["Ga", 0.6667, 0.6667, 0.4333], ["Ga", 0.8333, 1.0, 0.4333], ["Ga", 0.6667, 0.1667, 0.4333], ["Ga", 0.8333, 0.5, 0.4333], ["Ga", 0.0, 0.8333, 0.4333], ["Ga", 1.0, 0.3333, 0.4333], ["N", 0.0, 0.5, 0.4196], ["N", 0.1667, 0.8333, 0.4196], ["N", 0.0, 0.0, 0.4196], ["N", 0.1667, 0.3333, 0.4196], ["N", 0.3333, 0.6667, 0.4196], ["N", 0.3333, 0.1667, 0.4196], ["N", 0.5, 0.5, 0.4196], ["N", 0.6667, 0.8333, 0.4196], ["N", 0.5, 0.0, 0.4196], ["N", 0.6667, 0.3333, 0.4196], ["N", 0.8333, 0.6667, 0.4196], ["N", 0.8333, 0.1667, 0.4196], ["Ga", 0.0, 0.5, 0.3777], ["Ga", 0.1667, 0.8333, 0.3777], ["Ga", 0.0, 0.0, 0.3777], ["Ga", 0.1667, 0.3333, 0.3777], ["Ga", 0.3333, 0.6667, 0.3777], ["Ga", 0.3333, 0.1667, 0.3777], ["Ga", 0.5, 0.5, 0.3777], ["Ga", 0.6667, 0.8333, 0.3777], ["Ga", 0.5, 0.0, 0.3777], ["Ga", 0.6667, 0.3333, 0.3777], ["Ga", 0.8333, 0.6667, 0.3777], ["Ga", 0.8333, 0.1667, 0.3777], ["N", 0.1667, 0.6667, 0.3641], ["N", 0.3333, 1.0, 0.3641], ["N", 0.1667, 0.1667, 0.3641], ["N", 0.3333, 0.5, 0.3641], ["N", 0.5, 0.8333, 0.3641], ["N", 0.5, 0.3333, 0.3641], ["N", 0.6667, 0.6667, 0.3641], ["N", 0.8333, 1.0, 0.3641], ["N", 0.6667, 0.1667, 0.3641], ["N", 0.8333, 0.5, 0.3641], ["N", 0.0, 0.8333, 0.3641], ["N", 1.0, 0.3333, 0.3641], ["H", 0.3333, 1.0, 0.3423], ["H", 0.1667, 0.1667, 0.3423], ["H", 0.3333, 0.5, 0.3423], ["H", 0.5, 0.8333, 0.3423], ["H", 0.6667, 0.6667, 0.3423], ["H", 0.6667, 0.1667, 0.3423], ["H", 0.8333, 0.5, 0.3423], ["H", 0.0, 0.8333, 0.3423], ["H", 1.0, 0.3333, 0.3423], ["Ga", 0.0027, 0.4959, 0.9971], ["Ga", 0.1619, 0.8329, 0.9995], ["Ga", 0.0021, 0.0001, 0.009], ["Ga", 0.1707, 0.3337, 0.9989], ["Ga", 0.3388, 0.668, 0.9973], ["Ga", 0.3342, 0.1656, 0.9986], ["Ga", 0.5015, 0.5015, 0.0005], ["Ga", 0.6705, 0.8328, 0.0012], ["Ga", 0.4908, 0.9951, 0.9988], ["Ga", 0.6661, 0.331, 0.9967], ["Ga", 0.8291, 0.6581, 0.9997], ["Ga", 0.8398, 0.1679, 0.0008], ["N", 0.1692, 0.6673, 0.0112], ["N", 0.3292, 0.9983, 0.0139], ["N", 0.1707, 0.1665, 0.0143], ["N", 0.3355, 0.502, 0.0134], ["N", 0.5026, 0.8353, 0.0131], ["N", 0.5015, 0.3327, 0.0125], ["N", 0.6678, 0.6649, 0.0147], ["N", 0.8346, 0.9998, 0.0153], ["N", 0.6648, 0.1634, 0.0116], ["N", 0.8339, 0.4932, 0.0126], ["N", 0.9948, 0.8281, 0.0147], ["N", 0.0046, 0.3341, 0.014], ["Ga", 0.1672, 0.666, 0.054], ["Ga", 0.333, 0.0, 0.0552], ["Ga", 0.17, 0.1696, 0.0563], ["Ga", 0.3338, 0.501, 0.0549], ["Ga", 0.4994, 0.8335, 0.0549], ["Ga", 0.5011, 0.3336, 0.0547], ["Ga", 0.6669, 0.6661, 0.0557], ["Ga", 0.8314, 0.0001, 0.0569], ["Ga", 0.6657, 0.1666, 0.0543], ["Ga", 0.8333, 0.4979, 0.0545], ["Ga", 0.9992, 0.8302, 0.0565], ["Ga", 0.0011, 0.3344, 0.0551], ["N", 0.0, 0.5, 0.0692], ["N", 0.1667, 0.8333, 0.0692], ["N", 0.0, 0.0, 0.0692], ["N", 0.1667, 0.3333, 0.0692], ["N", 0.3333, 0.6667, 0.0692], ["N", 0.3333, 0.1667, 0.0692], ["N", 0.5, 0.5, 0.0692], ["N", 0.6667, 0.8333, 0.0692], ["N", 0.5, 0.0, 0.0692], ["N", 0.6667, 0.3333, 0.0692], ["N", 0.8333, 0.6667, 0.0692], ["N", 0.8333, 0.1667, 0.0692], ["Ga", 0.0, 0.5, 0.1111], ["Ga", 0.1667, 0.8333, 0.1111], ["Ga", 0.0, 0.0, 0.1111], ["Ga", 0.1667, 0.3333, 0.1111], ["Ga", 0.3333, 0.6667, 0.1111], ["Ga", 0.3333, 0.1667, 0.1111], ["Ga", 0.5, 0.5, 0.1111], ["Ga", 0.6667, 0.8333, 0.1111], ["Ga", 0.5, 0.0, 0.1111], ["Ga", 0.6667, 0.3333, 0.1111], ["Ga", 0.8333, 0.6667, 0.1111], ["Ga", 0.8333, 0.1667, 0.1111], ["N", 0.1667, 0.6667, 0.1247], ["N", 0.3333, 1.0, 0.1247], ["N", 0.1667, 0.1667, 0.1247], ["N", 0.3333, 0.5, 0.1247], ["N", 0.5, 0.8333, 0.1247], ["N", 0.5, 0.3333, 0.1247], ["N", 0.6667, 0.6667, 0.1247], ["N", 0.8333, 1.0, 0.1247], ["N", 0.6667, 0.1667, 0.1247], ["N", 0.8333, 0.5, 0.1247], ["N", 0.0, 0.8333, 0.1247], ["N", 1.0, 0.3333, 0.1247], ["Ga", 0.1667, 0.6667, 0.1666], ["Ga", 0.3333, 1.0, 0.1666], ["Ga", 0.1667, 0.1667, 0.1666], ["Ga", 0.3333, 0.5, 0.1666], ["Ga", 0.5, 0.8333, 0.1666], ["Ga", 0.5, 0.3333, 0.1666], ["Ga", 0.6667, 0.6667, 0.1666], ["Ga", 0.8333, 1.0, 0.1666], ["Ga", 0.6667, 0.1667, 0.1666], ["Ga", 0.8333, 0.5, 0.1666], ["Ga", 0.0, 0.8333, 0.1666], ["Ga", 1.0, 0.3333, 0.1666], ["N", 0.0, 0.5, 0.1803], ["N", 0.1667, 0.8333, 0.1803], ["N", 0.0, 0.0, 0.1803], ["N", 0.1667, 0.3333, 0.1803], ["N", 0.3333, 0.6667, 0.1803], ["N", 0.3333, 0.1667, 0.1803], ["N", 0.5, 0.5, 0.1803], ["N", 0.6667, 0.8333, 0.1803], ["N", 0.5, 0.0, 0.1803], ["N", 0.6667, 0.3333, 0.1803], ["N", 0.8333, 0.6667, 0.1803], ["N", 0.8333, 0.1667, 0.1803], ["Ga", 0.0, 0.5, 0.2221], ["Ga", 0.1667, 0.8333, 0.2221], ["Ga", 0.0, 0.0, 0.2221], ["Ga", 0.1667, 0.3333, 0.2221], ["Ga", 0.3333, 0.6667, 0.2221], ["Ga", 0.3333, 0.1667, 0.2221], ["Ga", 0.5, 0.5, 0.2221], ["Ga", 0.6667, 0.8333, 0.2221], ["Ga", 0.5, 0.0, 0.2221], ["Ga", 0.6667, 0.3333, 0.2221], ["Ga", 0.8333, 0.6667, 0.2221], ["Ga", 0.8333, 0.1667, 0.2221], ["N", 0.1667, 0.6667, 0.2358], ["N", 0.3333, 1.0, 0.2358], ["N", 0.1667, 0.1667, 0.2358], ["N", 0.3333, 0.5, 0.2358], ["N", 0.5, 0.8333, 0.2358], ["N", 0.5, 0.3333, 0.2358], ["N", 0.6667, 0.6667, 0.2358], ["N", 0.8333, 1.0, 0.2358], ["N", 0.6667, 0.1667, 0.2358], ["N", 0.8333, 0.5, 0.2358], ["N", 0.0, 0.8333, 0.2358], ["N", 1.0, 0.3333, 0.2358], ["H", 0.3333, 1.0, 0.2576], ["H", 0.1667, 0.1667, 0.2576], ["H", 0.3333, 0.5, 0.2576], ["H", 0.5, 0.8333, 0.2576], ["H", 0.6667, 0.6667, 0.2576], ["H", 0.6667, 0.1667, 0.2576], ["H", 0.8333, 0.5, 0.2576], ["H", 0.0, 0.8333, 0.2576], ["H", 1.0, 0.3333, 0.2576], ["Zr", 0.8924, 0.8579, 0.8289], ["O", 0.0391, 0.1959, 0.6981], ["O", 0.2314, 0.843, 0.8474], ["O", 0.4407, 0.4528, 0.638], ["Dy", 0.9028, 0.8136, 0.7624], ["Dy", 0.2052, 0.1687, 0.7936], ["O", 0.1854, 0.3369, 0.8955], ["O", 0.4597, 0.9941, 0.9594], ["Zr", 0.2268, 0.8472, 0.8047], ["O", 0.2416, 0.9477, 0.7086], ["O", 0.9603, 0.0856, 0.9117], ["O", 0.4042, 0.6752, 0.8589], ["O", 0.7985, 0.9141, 0.7436], ["O", 0.251, 0.451, 0.7354], ["Dy", 0.4827, 0.2754, 0.8557], ["O", 0.5963, 0.336, 0.8137], ["O", 0.1115, 0.6206, 0.8078], ["O", 0.3338, 0.2632, 0.7006], ["O", 0.3284, 0.059, 0.8044], ["Dy", 0.0805, 0.7443, 0.8828], ["O", 0.8553, 0.1468, 0.8548], ["O", 0.1117, 0.9524, 0.9114], ["O", 0.4808, 0.8904, 0.8175], ["O", 0.7124, 0.8244, 0.8527], ["O", 0.1003, 0.0219, 0.7593], ["O", 0.1148, 0.3237, 0.7979], ["O", 0.9668, 0.0417, 0.8085], ["Dy", 0.2507, 0.2984, 0.66], ["O", 0.1711, 0.8159, 0.6442], ["Dy", 0.5625, 0.127, 0.8011], ["Zr", 0.1481, 0.1313, 0.8877], ["O", 0.8668, 0.6561, 0.8451], ["O", 0.5406, 0.049, 0.6923], ["O", 0.344, 0.1682, 0.9592], ["Zr", 0.5367, 0.7448, 0.8225], ["O", 0.8768, 0.3682, 0.8241], ["O", 0.5199, 0.0644, 0.7535], ["Dy", 0.6696, 0.1142, 0.9395], ["O", 0.9008, 0.721, 0.7207], ["O", 0.1347, 0.8648, 0.9619], ["O", 0.8102, 0.1718, 0.6427], ["O", 0.6569, 0.32, 0.9557], ["O", 0.0388, 0.5692, 0.6961], ["Zr", 0.4149, 0.4276, 0.7289], ["Dy", 0.2063, 0.5354, 0.7768], ["Dy", 0.3369, 0.01, 0.6658], ["O", 0.4781, 0.5268, 0.9036], ["O", 0.0297, 0.5185, 0.6375], ["Dy", 0.6289, 0.5084, 0.6634], ["O", 0.6272, 0.9841, 0.8994], ["O", 0.8393, 0.2688, 0.7123], ["O", 0.9806, 0.5195, 0.8874], ["O", 0.8857, 0.6852, 0.9065], ["O", 0.0237, 0.8114, 0.8028], ["O", 0.2679, 0.2528, 0.8512], ["Dy", 0.6994, 0.622, 0.8791], ["O", 0.5639, 0.1325, 0.853], ["Zr", 0.1914, 0.6222, 0.663], ["Zr", 0.912, 0.5588, 0.812], ["Dy", 0.1359, 0.0716, 0.7154], ["O", 0.3108, 0.1517, 0.6388], ["Zr", 0.3464, 0.4735, 0.8695], ["O", 0.5194, 0.5044, 0.8462], ["O", 0.3705, 0.6997, 0.6381], ["O", 0.6481, 0.344, 0.6395], ["O", 0.8169, 0.5604, 0.7757], ["O", 0.7648, 0.1358, 0.7842], ["O", 0.0018, 0.4745, 0.9582], ["O", 0.8386, 0.6494, 0.9612], ["O", 0.2667, 0.7858, 0.7648], ["Dy", 0.7124, 0.0661, 0.7378], ["Dy", 0.8602, 0.5045, 0.7302], ["O", 0.4181, 0.5907, 0.7976], ["Zr", 0.0608, 0.3872, 0.712], ["Dy", 0.7083, 0.2472, 0.6734], ["Dy", 0.9873, 0.7503, 0.6763], ["O", 0.7, 0.9233, 0.6922], ["O", 0.0201, 0.4575, 0.7495], ["Dy", 0.8893, 0.0443, 0.6643], ["O", 0.9879, 0.9683, 0.8645], ["O", 0.6485, 0.3988, 0.891], ["Dy", 0.4385, 0.9094, 0.8678], ["O", 0.6819, 0.8636, 0.6391], ["O", 0.2964, 0.859, 0.9044], ["Zr", 0.2865, 0.9845, 0.9349], ["O", 0.3877, 0.3316, 0.7675], ["O", 0.7186, 0.7914, 0.909], ["O", 0.3875, 0.684, 0.959], ["O", 0.197, 0.4557, 0.6769], ["Zr", 0.9199, 0.2046, 0.8122], ["O", 0.0649, 0.1792, 0.6303], ["O", 0.0275, 0.9596, 0.6757], ["Zr", 0.6356, 0.7565, 0.7227], ["Dy", 0.4859, 0.3434, 0.9319], ["Zr", 0.3761, 0.9004, 0.7306], ["Dy", 0.8551, 0.493, 0.9302], ["Zr", 0.5315, 0.8732, 0.6641], ["O", 0.5953, 0.5888, 0.7487], ["Dy", 0.9094, 0.8409, 0.9366], ["O", 0.7199, 0.7462, 0.8015], ["O", 0.6992, 0.422, 0.6971], ["O", 0.5236, 0.5192, 0.9607], ["Zr", 0.7969, 0.9837, 0.8843], ["O", 0.6988, 0.8294, 0.9625], ["O", 0.1807, 0.3194, 0.9613], ["Dy", 0.8003, 0.3146, 0.8699], ["O", 0.3472, 0.7889, 0.6885], ["O", 0.5176, 0.8283, 0.736], ["O", 0.8223, 0.2781, 0.9137], ["O", 0.8239, 0.6686, 0.6434], ["Dy", 0.5743, 0.5018, 0.7925], ["O", 0.3523, 0.1736, 0.9005], ["O", 0.4972, 0.9995, 0.6382], ["Dy", 0.0307, 0.3091, 0.9328], ["O", 0.5273, 0.5844, 0.6959], ["O", 0.8501, 0.1533, 0.9623], ["Zr", 0.5396, 0.6832, 0.9389]]}, "definitions": "The barrier for holes is the channel's valence edge less the insulator's, and that for electrons is the insulator's conduction edge less the channel's. By our own rule, the glass's valence edge passes over one filled level for every 20 anions, which in oxides usually puts it 0.2 to 0.7 eV under the highest, and with nitrogen can put it further. Its conduction edge passes over up to as many empty levels that are spread over fewer than ten atoms.", "run_times": ["r²SCAN and HSE06 on the channel's crystal in our DFT code (4 atoms): 11 s on 16 vCPUs (Intel Xeon).", "melt, quench and vibrations of the glass with PET-MAD, 6 runs (100 atoms): 1,843 to 2,062 s each on 4 vCPUs (AMD EPYC).", "r²SCAN relaxation of the glass in our DFT code, 6 runs (100 atoms): 295 to 882 s each on 16 vCPUs (Intel Xeon).", "levels of the glass in our DFT code, once with HSE06 and twice with dielectric-dependent PBE0, 6 runs (100 atoms): 363 to 774 s each on 16 vCPUs (Intel Xeon).", "melt and quench of the insulator on the channel with PET-MAD, 10 runs (285 atoms): 1,331 to 2,233 s each on 16 vCPUs (AMD EPYC).", "r²SCAN relaxation of the stack in our DFT code, 10 runs (375 atoms): 444 to 1,521 s each on 16 vCPUs (Intel Xeon)."]}